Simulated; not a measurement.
{"formula": "Ti7SiN8", "space_group": "Fm-3m", "property": "core-level shift in X-ray photoemission", "of": {"line": "Ti 2p", "reference": "titanium, in space group 194"}, "method": {"name": "r²SCAN without spin–orbit coupling, with a core electron lifted to the Fermi level on one atom in a supercell of 64 atoms, and the valence electrons relaxed (ΔSCF). Our own script subtracts the reference crystal's result", "program": "VASP 6.6.1", "known_error": "In our tests on 43 lines of metals it missed the measured shifts by 0.3 eV on average, and Pd's and Pt's in intermetallics were about 0.6 too high."}, "notes": ["The sites of Ti are numbered as the structure lists them, and a value without a site is the mean over its atoms.", "A positive shift is a higher binding energy than the reference's. The initial-state part is from the level's depth in the ground state, and the screening part is positive where the hole is screened less well than in the reference. Satellites, vibrations and surfaces are left out.", "The level's depth is from the crystal's own cell, and the screening part from two runs of the supercell with the same settings, with the hole and without. There the hole's atom is a species of its own, and the others may have softer PAW files.", "The reference was calculated at its measured structure."], "values": {"binding_energy_from_the_fermi_level_eV": 454.54, "binding_energy_shift_eV": 0.74, "initial_state_part_eV": 0.88, "screening_part_eV": -0.14, "binding_energy_from_the_fermi_level_by_site_eV": {"Ti1": 454.29, "Ti2": 454.58}, "binding_energy_shift_by_site_eV": {"Ti1": 0.49, "Ti2": 0.78}, "initial_state_part_by_site_eV": {"Ti1": 0.76, "Ti2": 0.89}, "screening_part_by_site_eV": {"Ti1": -0.27, "Ti2": -0.12}, "counted_from": "the Fermi level", "reference_counted_from": "the Fermi level"}, "structure": {"cell": {"a": 8.403}, "sites": [["Ti", "4a", 0, 0, 0], ["Ti", "24d", 0, 0.25, 0.25], ["Si", "4b", 0.5, 0.5, 0.5], ["N", "8c", 0.25, 0.25, 0.25], ["N", "24e", 0.2688, 0, 0]], "relaxed_in": "r²SCAN", "starting_structure": "an ordered model of a disordered alloy, made by putting other elements into a structure from the Materials Project or the Crystallography Open Database and relaxing it with the learned potential PET-OMat"}, "ground_state": {"method": "r²SCAN", "program": "our DFT code", "energy_above_hull_meV_per_atom": 175, "magnetic_order": "none"}, "run_times": {"this_property": ["VASP, r²SCAN ground state with its core levels, 2 runs: 37 s (2 atoms, 6,776 k-points) and 2.1 min (16 atoms, 9×9×9 k-mesh) on 16 vCPUs (AMD EPYC).", "VASP, r²SCAN ΔSCF core-level binding energy from a ground state and a core-hole run, 3 runs: from 7.3 min to 10 min (both of those: 64 atoms, 54 k-points) on 16 vCPUs (AMD EPYC), summing to 26 min.", "Together these used 7.6 vCPU-hours.", "Its runs, timed or not, include those on its reference."]}}